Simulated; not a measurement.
{"formula": "SrBi5O9", "space_group": "P1", "property": "infrared spectrum", "method": {"name": "r²SCAN+rVV10, from the harmonic vibrations at Γ and the Born charges, with those charges from Berry phases, and with the electronic permittivity in HSE06", "program": "dft", "known_error": "In our tests of r²SCAN on 200 measured infrared and Raman lines of 41 crystals, half of the frequencies were within 1.6% and nine in ten within 7%, soft ones worst, but no intensity was compared with a measurement; none of those tests was on a magnet."}, "notes": ["In our tests HSE06's electronic permittivity was 5% below the measured one in MnO, and 7 to 25% below PBEsol+U's in four oxides.", "By symmetry, the optical modes are 42A, seen in both Raman and infrared spectra.", "Only a few kinds of bond are examined in naming a mode's motion, so it may also stretch others.", "The lines are at their harmonic, transverse frequencies. Stability away from Γ wasn't calculated. Intensities are areas, averaged over directions and for a mole of the formula as it's written. A relative one has the largest as 100. Only the main shares of the kinetic energy are given.", "r²SCAN can greatly overstate the polar distortion of a salt of Pb or Bi, and the frequencies and the static permittivity may then be well off.", "The values leave out spin–orbit coupling.", "The remaining notes are on the crystal's structure and ground state.", "Where the moments lie on non-metals, the gap in r²SCAN+rVV10 can be far narrower than a hybrid functional's.", "r²SCAN+rVV10 can choose the wrong magnetic order, or give one to a crystal that really has none."], "caution": "Some of these results are doubtful; see the notes after them.", "structure": {"cell": {"a": 4.06, "b": 6.722, "c": 9.657, "alpha": 81.25, "beta": 77.74, "gamma": 89.13}, "sites": [["Sr", "1a", 0, 0, 0], ["Bi", "1a", 0.1295, 0.4011, 0.653], ["Bi", "1a", 0.3332, 0.1252, 0.33], ["Bi", "1a", 0.5155, 0.4981, 0.9953], ["Bi", "1a", 0.6625, 0.9061, 0.6658], ["Bi", "1a", 0.8094, 0.5855, 0.314], ["O", "1a", -0.0066, 0.3629, 0.8713], ["O", "1a", 0.1844, 0.0665, 0.6827], ["O", "1a", 0.3303, 0.4829, 0.2716], ["O", "1a", 0.4497, 0.1697, 0.1063], ["O", "1a", 0.567, 0.8559, 0.8843], ["O", "1a", 0.5863, 0.5739, 0.6597], ["O", "1a", 0.7641, 0.2659, 0.41], ["O", "1a", 0.8367, 0.9106, 0.2909], ["O", "1a", 0.9124, 0.613, 0.09]], "relaxed_in": "r²SCAN+rVV10", "starting_structure": "a calculated one from the Alexandria database"}, "values": {"infrared_active_lines": 42, "strongest_line_cm-1": 549, "its_intensity_km_per_mol": 1486, "total_intensity_km_per_mol": 13362, "highest_polar_longitudinal_frequency_cm-1": 673, "lines": [{"frequency_cm-1": 37, "symmetry": "A", "relative_intensity": 19, "raman_active": true, "kinetic_energy": "Bi 87%"}, {"frequency_cm-1": 50, "symmetry": "A", "relative_intensity": 5, "raman_active": true, "kinetic_energy": "Bi 87%"}, {"frequency_cm-1": 52, "symmetry": "A", "relative_intensity": 0, "raman_active": true, "kinetic_energy": "Bi 93%"}, {"frequency_cm-1": 56, "symmetry": "A", "relative_intensity": 0, "raman_active": true, "kinetic_energy": "Bi 72%, O 23%"}, {"frequency_cm-1": 63, "symmetry": "A", "relative_intensity": 5, "raman_active": true, "kinetic_energy": "Bi 86%"}, {"frequency_cm-1": 68, "symmetry": "A", "relative_intensity": 3, "raman_active": true, "kinetic_energy": "Bi 85%"}, {"frequency_cm-1": 76, "symmetry": "A", "relative_intensity": 2, "raman_active": true, "kinetic_energy": "Bi 78%, Sr 16%"}, {"frequency_cm-1": 86, "symmetry": "A", "relative_intensity": 0, "raman_active": true, "kinetic_energy": "Bi 76%"}, {"frequency_cm-1": 92, "symmetry": "A", "relative_intensity": 2, "raman_active": true, "kinetic_energy": "Bi 77%"}, {"frequency_cm-1": 99, "symmetry": "A", "relative_intensity": 0, "raman_active": true, "kinetic_energy": "Bi 83%"}, {"frequency_cm-1": 107, "symmetry": "A", "relative_intensity": 8, "raman_active": true, "kinetic_energy": "Sr 51%, Bi 25%, O 24%"}, {"frequency_cm-1": 123, "symmetry": "A", "relative_intensity": 38, "raman_active": true, "kinetic_energy": "O 43%, Sr 31%, Bi 25%"}, {"frequency_cm-1": 132, "symmetry": "A", "relative_intensity": 10, "raman_active": true, "kinetic_energy": "Bi 61%, O 20%, Sr 19%"}, {"frequency_cm-1": 135, "symmetry": "A", "relative_intensity": 16, "raman_active": true, "kinetic_energy": "O 56%, Bi 28%, Sr 16%"}, {"frequency_cm-1": 138, "symmetry": "A", "relative_intensity": 11, "raman_active": true, "kinetic_energy": "Bi 53%, O 42%"}, {"frequency_cm-1": 147, "symmetry": "A", "relative_intensity": 6, "raman_active": true, "kinetic_energy": "Bi 44%, O 34%, Sr 22%"}, {"frequency_cm-1": 158, "symmetry": "A", "relative_intensity": 2, "raman_active": true, "kinetic_energy": "O 71%, Bi 24%"}, {"frequency_cm-1": 174, "symmetry": "A", "relative_intensity": 7, "raman_active": true, "kinetic_energy": "O 40%, Sr 31%, Bi 29%"}, {"frequency_cm-1": 175, "symmetry": "A", "relative_intensity": 8, "raman_active": true, "kinetic_energy": "O 66%, Bi 19%"}, {"frequency_cm-1": 195, "symmetry": "A", "relative_intensity": 3, "raman_active": true, "kinetic_energy": "O 79%"}, {"frequency_cm-1": 215, "symmetry": "A", "relative_intensity": 45, "raman_active": true, "kinetic_energy": "O 86%"}, {"frequency_cm-1": 229, "symmetry": "A", "relative_intensity": 28, "raman_active": true, "kinetic_energy": "O 89%"}, {"frequency_cm-1": 233, "symmetry": "A", "relative_intensity": 74, "raman_active": true, "kinetic_energy": "O 88%"}, {"frequency_cm-1": 254, "symmetry": "A", "relative_intensity": 31, "raman_active": true, "kinetic_energy": "O 92%"}, {"frequency_cm-1": 273, "symmetry": "A", "relative_intensity": 25, "raman_active": true, "kinetic_energy": "O 91%"}, {"frequency_cm-1": 280, "symmetry": "A", "relative_intensity": 50, "raman_active": true, "kinetic_energy": "O 92%"}, {"frequency_cm-1": 289, "symmetry": "A", "relative_intensity": 41, "raman_active": true, "kinetic_energy": "O 94%"}, {"frequency_cm-1": 296, "symmetry": "A", "relative_intensity": 35, "raman_active": true, "kinetic_energy": "O 96%"}, {"frequency_cm-1": 318, "symmetry": "A", "relative_intensity": 49, "raman_active": true, "kinetic_energy": "O 89%", "motion": "stretches Bi–O"}, {"frequency_cm-1": 326, "symmetry": "A", "relative_intensity": 30, "raman_active": true, "kinetic_energy": "O 95%", "motion": "stretches Bi–O"}, {"frequency_cm-1": 338, "symmetry": "A", "relative_intensity": 29, "raman_active": true, "kinetic_energy": "O 95%", "motion": "stretches Bi–O"}, {"frequency_cm-1": 363, "symmetry": "A", "relative_intensity": 20, "raman_active": true, "kinetic_energy": "O 98%", "motion": "stretches Bi–O"}, {"frequency_cm-1": 377, "symmetry": "A", "relative_intensity": 37, "raman_active": true, "kinetic_energy": "O 96%", "motion": "stretches Bi–O"}, {"frequency_cm-1": 383, "symmetry": "A", "relative_intensity": 26, "raman_active": true, "kinetic_energy": "O 97%", "motion": "stretches Bi–O"}, {"frequency_cm-1": 417, "symmetry": "A", "relative_intensity": 2, "raman_active": true, "kinetic_energy": "O 99%", "motion": "stretches Bi–O"}, {"frequency_cm-1": 446, "symmetry": "A", "relative_intensity": 31, "raman_active": true, "kinetic_energy": "O 97%", "motion": "stretches Bi–O"}, {"frequency_cm-1": 481, "symmetry": "A", "relative_intensity": 2, "raman_active": true, "kinetic_energy": "O 98%", "motion": "stretches Bi–O"}, {"frequency_cm-1": 513, "symmetry": "A", "relative_intensity": 20, "raman_active": true, "kinetic_energy": "O 98%", "motion": "stretches Bi–O"}, {"frequency_cm-1": 529, "symmetry": "A", "relative_intensity": 70, "raman_active": true, "kinetic_energy": "O 96%", "motion": "stretches Bi–O"}, {"frequency_cm-1": 549, "symmetry": "A", "relative_intensity": 100, "raman_active": true, "kinetic_energy": "O 97%", "motion": "stretches Bi–O"}, {"frequency_cm-1": 589, "symmetry": "A", "relative_intensity": 0, "raman_active": true, "kinetic_energy": "O 95%", "motion": "stretches Bi–O"}, {"frequency_cm-1": 655, "symmetry": "A", "relative_intensity": 9, "raman_active": true, "kinetic_energy": "O 95%", "motion": "stretches Bi–O"}]}, "ground_state": {"method": "r²SCAN+rVV10", "program": "dft", "energy_above_hull_meV_per_atom": 95, "magnetic_order": "antiferromagnetic", "kind_of_order_is_decided_in_this_method": false}, "notes_on_the_results": {"notes": ["The Born charges, as means over directions and each element's atoms, are 2.54 for Sr, 4.04 for Bi and −2.53 for O. A line's dipole needn't follow from the mean Born charges, since their principal values run from 2.96 to 5.36 for Bi and from −4.00 to −1.27 for O.", "The polar mode at 37 cm⁻¹ is so soft that it would need more k-points than we allow.", "The remaining notes are on the crystal's structure and ground state.", "Learned potentials relaxed some other structures of this formula and put them higher, and DFT didn't calculate them, so one may still be lower.", "The magnetic order is undecided, since the lowest states are too close to rank with confidence.", "The gap depends on the order: in r²SCAN+rVV10 and on the same k-points, another state, with a net moment of 1.0 μB per formula unit, has a gap that is 0.34 eV narrower.", "The ground state's band edges weren't searched for again with spin–orbit coupling, so its gap with that may be too wide."]}, "run_times": {"this_property": ["r²SCAN+rVV10 finite-difference Γ-point phonons with their ground state (30 atoms, 48 k-points, spin-polarised): 5.4 h on 16 vCPUs (AMD EPYC).", "r²SCAN+rVV10 single point with Berry-phase polarisation, 91 runs (30 atoms, 108 k-points, spin-polarised): 74 s to 2.3 min each on 16 vCPUs (AMD EPYC), summing to 2.6 h.", "HSE06 single point (30 atoms, 20 k-points, spin-polarised): 2.6 min on 16 vCPUs (AMD EPYC).", "HSE06 DFPT permittivity and Born charges with their ground state (30 atoms, 20 k-points, further k-points of its own for the field's response, spin-polarised): 44 min on 32 vCPUs (AMD EPYC).", "Together these used 151 vCPU-hours."]}}